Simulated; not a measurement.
{"formula": "Au3Ge4", "space_group": "C2/m", "property": "plasma frequency and Fermi velocity", "method": {"name": "r²SCAN", "program": "The DFT code and BoltzTraP2 26.3.1", "known_error": "In our tests on 28 metals, its plasma frequencies missed the measured ones by 13% in the median and were mostly too high, most of all in the magnets Fe and FeSn, at 1.7 and 2.6 times the measured."}, "notes": ["BoltzTraP2 interpolated the bands from 1178 irreducible k-points. The sums over the Fermi surface are at 300 K, without spin–orbit coupling. The plasma frequency is Drude's, unscreened. All electrons are taken to have one mean free path λ, which isn't calculated. Correlations that make electrons heavier are left out."], "structure": {"cell": {"a": 7.831, "b": 3.956, "c": 9.823, "beta": 112.77}, "sites": [["Au", "2a", 0, 0, 0], ["Au", "4i", 0.0245, 0, 0.3083], ["Ge", "4i", 0.2371, 0, 0.597], ["Ge", "4i", 0.3635, 0, 0.1172]], "relaxed_in": "r²SCAN", "starting_structure": "a calculated one from the Alexandria database"}, "values": {"plasma_frequency_eV": 5.44, "rms_fermi_velocity_1e5_m_per_s": 8.34, "resistivity_times_mean_free_path_1e-16_ohm_m2": 14.7, "lowest_plasma_frequency_eV": 5.0, "highest_plasma_frequency_eV": 5.82, "resistivity_times_mean_free_path_along_best_axis_1e-16_ohm_m2": 13.6, "resistivity_times_mean_free_path_along_worst_axis_1e-16_ohm_m2": 16.3}, "ground_state": {"method": "r²SCAN", "program": "dft", "energy_above_hull_meV_per_atom": 133, "magnetic_order": "none"}, "notes_on_the_results": {"notes": ["The plasma frequency is 5.82 eV along b, 5.48 at 10° from [101] and 5.00 at 4° from [10−1], with a root mean square of 5.44. On their own k-mesh, these sums have 0.33 states per eV and atom at the Fermi level.", "The resistivity times λ is 13.6 × 10⁻¹⁶ Ω m² along b, 14.4 at 15° from the normal to the bc plane and 16.3 at 15° from c, with a harmonic mean of 14.7."]}, "run_times": {"this_property": ["r²SCAN single point with band energies, 5 runs (7 atoms, 400 k-points): from 7 s (bands at 320 k-points) to 22 s (bands at 1,178 k-points) on 16 vCPUs (AMD EPYC), summing to 56 s.", "BoltzTraP2, band interpolation and Boltzmann transport, 3 runs (7 atoms, 6 bands): from 8 s (414 irreducible k-points) to 15 s (1,178 irreducible k-points) on 4 vCPUs (AMD EPYC), summing to 32 s.", "Together these used 17 vCPU-minutes."]}}